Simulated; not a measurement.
{"formula": "HoVO4", "space_group": "I4_1/amd", "property": "Seebeck coefficient against doping and temperature", "of": {"carriers": "electrons"}, "method": {"name": "Boltzmann equation at a constant relaxation time, on r²SCAN's bands with spin–orbit coupling", "program": "VASP 6.6.1 and BoltzTraP2 26.3.1", "known_error": "In our only tests with gaps over 1 eV in r²SCAN, on three oxides and TiCoSb, whose gaps reach 2.2 eV, it fell short of all 14 measured coefficients, typically by a third."}, "notes": ["The bands are VASP's, with its own PAW files, since our DFT code can't give spin–orbit coupling with the PAW files that we made to hold 4f in the core. So their gap without the coupling can differ from the ground state's.", "BoltzTraP2 interpolated the bands from 112 k-points that symmetry leaves distinct, and misses further points near the edges by about 1 meV.", "Each mass is that of one parabolic band with as many electrons and the same conductivity or Seebeck coefficient.", "The values without an axis are for grains of all orientations side by side.", "While one sign of carrier conducts, the coefficient depends on how the relaxation time changes with energy, and not on its length. The second set of values has scattering in proportion to the density of states, which in doped crystals missed measurements by more, nearly always falling short, and sometimes had the wrong sign.", "The highest power factor is sought among the dopings of 10¹⁷ to 10²¹ per cm³ that give the coefficient the carriers' own sign, and leave the Fermi level within 0.5 eV of the gap.", "Doping only moves the Fermi level in the static crystal's bands, which is crude at 10²¹ per cm³. Phonon drag and polarons are left out, and whether the crystal can be so doped or so heated isn't calculated.", "The remaining notes are on the crystal's structure and ground state.", "Ho is calculated as trivalent, with its 4f electrons held in the core, so their moment and levels are left out. Its PAW file is pslibrary's, regenerated with an added f projector that was set by agreement with VASP.", "The gap in r²SCAN is usually too narrow, but the 4f levels that are left out, above all Pr's and Tb's, can really lie inside a wide gap, and make the real one narrower still."], "caution": "The crystal's structure or ground state is in some doubt; see the notes after the results.", "values": {"net_doping_per_cm3": [1e+18, 1e+19, 1e+20, 1e+21], "seebeck_coefficient_microvolt_per_K": {"300 K": [-516, -320, -141, -38], "600 K": [-608, -410, -219, -74], "900 K": [-662, -464, -270, -104]}, "seebeck_coefficient_with_scattering_by_density_of_states_microvolt_per_K": {"300 K": [-464, -270, -101, -15], "600 K": [-554, -357, -169, -33], "900 K": [-605, -407, -214, -53]}, "seebeck_coefficient_by_axis_microvolt_per_K": {"a": {"300 K": [-516, -320, -141, -39], "600 K": [-608, -411, -220, -75], "900 K": [-663, -465, -271, -105]}, "c": {"300 K": [-516, -320, -140, -37], "600 K": [-606, -409, -218, -71], "900 K": [-660, -462, -268, -103]}}, "conductivity_over_relaxation_time_1e18_per_ohm_m_s": {"300 K": [0.023, 0.23, 2.2, 18], "600 K": [0.022, 0.22, 2.1, 18], "900 K": [0.02, 0.2, 1.9, 16]}, "conductivity_over_relaxation_time_by_axis_1e18_per_ohm_m_s": {"a": {"300 K": [0.02, 0.2, 2.0, 17], "600 K": [0.019, 0.19, 1.9, 16], "900 K": [0.018, 0.18, 1.8, 15]}, "c": {"300 K": [0.028, 0.28, 2.7, 22], "600 K": [0.026, 0.26, 2.6, 21], "900 K": [0.024, 0.24, 2.4, 20]}}, "fermi_level_above_the_conduction_band_bottom_eV": {"300 K": [-0.09, -0.03, 0.05, 0.27], "600 K": [-0.24, -0.12, 0.02, 0.26], "900 K": [-0.41, -0.23, -0.04, 0.23]}, "conductivity_mass_in_electron_masses": {"300 K": [1.2, 1.2, 1.3, 1.5], "600 K": [1.3, 1.3, 1.3, 1.6], "900 K": [1.4, 1.4, 1.4, 1.7]}, "seebeck_mass_in_electron_masses": {"300 K": [1.2, 1.2, 1.2, 1.3], "600 K": [1.2, 1.2, 1.2, 1.3], "900 K": [1.2, 1.2, 1.2, 1.3]}, "highest_power_factor_over_relaxation_time_1e10_W_per_m_K2_s": {"300 K": 4.4, "600 K": 12, "900 K": 20}, "doping_at_that_power_factor_per_cm3": {"300 K": 1e+20, "600 K": 3e+20, "900 K": 5e+20}, "seebeck_coefficient_at_that_power_factor_microvolt_per_K": {"300 K": -138, "600 K": -141, "900 K": -150}, "gap_of_these_bands_eV": 3.33}, "structure": {"origin_choice": 2, "cell": {"a": 7.09, "c": 6.25}, "sites": [["Ho", "4a", 0, 0.75, 0.125], ["V", "4b", 0, 0.25, 0.375], ["O", "16h", 0, 0.0653, 0.2001]], "relaxed_in": "r²SCAN", "starting_structure": "a measured one from the Crystallography Open Database"}, "ground_state": {"method": "r²SCAN", "program": "our DFT code", "energy_above_hull_meV_per_atom": 0, "magnetic_order_without_4f_moments": "none"}, "notes_on_the_results": {"notes": ["The bands have a gap of 3.33 eV, against a gap of 3.33 eV without spin–orbit coupling. The 4f electrons of Ho are held in the core. That leaves out their moments, which would scatter the carriers, and their levels, which may lie in the gap and trap them.", "Within 0.3 eV of their bottom, the conduction bands have minima at Γ (one valley).", "The remaining notes are on the crystal's structure and ground state.", "Only estimates put some other structures of this formula higher, so one may still be lower. They rest partly on a stored DFT result in our DFT code's r²SCAN+rVV10, shifted by a fit to the scale of our DFT code's r²SCAN, and partly on structures that a learned potential relaxed, and DFT didn't."]}, "run_times": {"this_property": ["VASP, r²SCAN single point, 2 runs (12 atoms): 43 s (3×3×3 k-mesh, light settings) and 2.5 min (5×5×5 k-mesh) on 4 vCPUs.", "VASP, r²SCAN single point with band energies (12 atoms, 4×4×4 k-mesh, bands at 79 k-points): 9.6 min on 4 vCPUs (AMD EPYC).", "VASP, r²SCAN+SOC single point with band energies, 2 runs (12 atoms, 4×4×4 k-mesh): 13 min (bands at 36 k-points) and 28 min (bands at 104 k-points) on 16 vCPUs (AMD EPYC).", "BoltzTraP2, band interpolation and Boltzmann transport (12 atoms, 12 bands, 112 irreducible k-points): 7 s on 4 vCPUs (Intel Xeon).", "BoltzTraP2, band interpolation and search for valleys (12 atoms, 12 bands, 112 irreducible k-points): 3 s on 4 vCPUs (Intel Xeon).", "Together these used 12 vCPU-hours."]}}